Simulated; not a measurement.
{"formula": "CaBiO3", "space_group": "R3", "property": "infrared spectrum", "method": {"name": "r²SCAN, from the harmonic vibrations at Γ and the Born charges", "program": "dft", "known_error": "In our tests of r²SCAN on 200 measured infrared and Raman lines of 41 crystals, half of the frequencies were within 1.6% and nine in ten within 7%, soft ones worst, but no intensity was compared with a measurement."}, "notes": ["By symmetry, the optical modes are 9A + 9E, seen in both Raman and infrared spectra.", "Only a few kinds of bond are examined in naming a mode's motion, so it may also stretch others.", "The lines are at their harmonic, transverse frequencies. Stability away from Γ wasn't calculated. Intensities are areas, averaged over directions and for a mole of the formula as it's written. A relative one has the largest as 100. Brackets give the direction of the field that is absorbed. Only the main shares of the kinetic energy are given.", "r²SCAN can greatly overstate the polar distortion of a salt of Pb or Bi, and the frequencies and the static permittivity may then be well off.", "The values leave out spin–orbit coupling.", "The remaining notes are on the crystal's structure and ground state.", "The gap in r²SCAN is typically 20 to 30% too narrow, by our tests."], "caution": "Some of these results are doubtful; see the notes after them.", "values": {"infrared_active_lines": 18, "strongest_line_cm-1": 241, "its_intensity_km_per_mol": 849, "total_intensity_km_per_mol": 4030, "highest_polar_longitudinal_frequency_cm-1": 594, "lines": [{"frequency_cm-1": 102, "symmetry": "A (∥ c)", "relative_intensity": 0, "raman_active": true, "kinetic_energy": "Bi 95%"}, {"frequency_cm-1": 115, "symmetry": "E (⊥ c)", "relative_intensity": 47, "raman_active": true, "kinetic_energy": "Bi 69%, O 21%"}, {"frequency_cm-1": 189, "symmetry": "E (⊥ c)", "relative_intensity": 2, "raman_active": true, "kinetic_energy": "Ca 61%, Bi 34%"}, {"frequency_cm-1": 201, "symmetry": "E (⊥ c)", "relative_intensity": 16, "raman_active": true, "kinetic_energy": "O 87%"}, {"frequency_cm-1": 216, "symmetry": "A (∥ c)", "relative_intensity": 8, "raman_active": true, "kinetic_energy": "Ca 93%"}, {"frequency_cm-1": 235, "symmetry": "A (∥ c)", "relative_intensity": 32, "raman_active": true, "kinetic_energy": "Ca 70%, O 28%"}, {"frequency_cm-1": 241, "symmetry": "E (⊥ c)", "relative_intensity": 100, "raman_active": true, "kinetic_energy": "Ca 54%, O 42%"}, {"frequency_cm-1": 248, "symmetry": "A (∥ c)", "relative_intensity": 4, "raman_active": true, "kinetic_energy": "O 85%"}, {"frequency_cm-1": 273, "symmetry": "E (⊥ c)", "relative_intensity": 34, "raman_active": true, "kinetic_energy": "Ca 46%, O 45%"}, {"frequency_cm-1": 285, "symmetry": "A (∥ c)", "relative_intensity": 9, "raman_active": true, "kinetic_energy": "O 88%"}, {"frequency_cm-1": 298, "symmetry": "E (⊥ c)", "relative_intensity": 87, "raman_active": true, "kinetic_energy": "O 91%"}, {"frequency_cm-1": 311, "symmetry": "A (∥ c)", "relative_intensity": 26, "raman_active": true, "kinetic_energy": "O 82%"}, {"frequency_cm-1": 366, "symmetry": "E (⊥ c)", "relative_intensity": 4, "raman_active": true, "kinetic_energy": "O 99%", "motion": "stretches Bi–O"}, {"frequency_cm-1": 439, "symmetry": "A (∥ c)", "relative_intensity": 16, "raman_active": true, "kinetic_energy": "O 97%", "motion": "stretches Bi–O"}, {"frequency_cm-1": 462, "symmetry": "E (⊥ c)", "relative_intensity": 15, "raman_active": true, "kinetic_energy": "O 97%", "motion": "stretches Bi–O"}, {"frequency_cm-1": 495, "symmetry": "A (∥ c)", "relative_intensity": 19, "raman_active": true, "kinetic_energy": "O 97%", "motion": "stretches Bi–O"}, {"frequency_cm-1": 511, "symmetry": "E (⊥ c)", "relative_intensity": 54, "raman_active": true, "kinetic_energy": "O 96%", "motion": "stretches Bi–O"}, {"frequency_cm-1": 590, "symmetry": "A (∥ c)", "relative_intensity": 0, "raman_active": true, "kinetic_energy": "O 100%", "motion": "stretches Bi–O"}]}, "structure": {"cell": {"a": 5.853, "c": 15.031}, "sites": [["Ca", "3a", 0, 0, 0], ["Ca", "3a", 0, 0, 0.2766], ["Bi", "3a", 0, 0, 0.4905], ["Bi", "3a", 0, 0, 0.78], ["O", "9b", 0.0572, 0.7138, 0.5566], ["O", "9b", 0.0695, 0.3779, 0.0656]], "relaxed_in": "r²SCAN", "starting_structure": "a calculated one from the Open Quantum Materials Database"}, "ground_state": {"method": "r²SCAN", "program": "dft", "energy_above_hull_meV_per_atom": 12, "magnetic_order": "none"}, "notes_on_the_results": {"notes": ["The second strongest line, at 298 cm⁻¹, is 87% as strong as the strongest, so a small error could make them change places.", "The Born charges, as means over directions and each element's atoms, are 2.58 for Ca, 4.40 for Bi and −2.33 for O. A line's dipole needn't follow from the mean Born charges, since their principal values run from 2.73 to 5.24 for Bi and from −3.25 to −1.40 for O.", "The remaining notes are on the crystal's structure and ground state.", "Another structure of this formula, one from OQMD in space group R3 too but with its atoms arranged differently, lies 12 meV per atom below the crystal."]}, "run_times": {"this_property": ["r²SCAN DFPT Γ-point phonons, permittivity and Born charges with their ground state (10 atoms, 100 k-points, further k-points of its own for the field's response): 25 s on 16 vCPUs (AMD EPYC)."]}}